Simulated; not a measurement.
{"formula": "Na6PdP2", "space_group": "R-3m", "property": "relaxed structure and formation energy", "method": {"name": "r²SCAN", "program": "dft", "known_error": "On compounds other than oxides and halides in our tests, it missed measured formation enthalpies by 0.06 eV per atom and volumes by 1.6% on average. Its competing phases and elements may have used any of our builds. Put on one zero, their energies agreed within 0.13 meV per atom in nine of ten, but about one magnetic run in fifty ended in another state."}, "notes": ["A learned potential took the relaxation's first steps, and DFT finished it. No distortion of lower symmetry was looked for, except any that an order of spins or orbitals brings, so the crystal may be unstable against one.", "The hull is built from a list of measured and predicted phases of these elements, in the same method. Most of those were relaxed by a learned potential and then loosely by DFT, which in a few left the potential's cell as it was.", "In our tests the cohesive energies of 22 transition metals missed by 0.4 eV per atom on average, and a compound carries its elements' errors in proportion.", "A label such as Na1 counts that element's sites, in the structure's order.", "The formation energy is relative to bcc Na, fcc Pd (ferromagnetic in r²SCAN, unlike the real metal; the moments lower that metal by about 10 meV per Pd atom) and black P (measured enthalpies usually start from red P or else from white P, which lies higher).", "Our list of phases has no other structure of this formula, so none was compared."], "caution": "Some of these results are doubtful; see the notes after them.", "structure": {"cell": {"a": 4.929, "c": 27.424}, "sites": [["Na", "6c", 0, 0, 0.1914], ["Na", "6c", 0, 0, 0.2984], ["Na", "6c", 0, 0, 0.4177], ["Pd", "3a", 0, 0, 0], ["P", "6c", 0, 0, 0.0875]], "relaxed_in": "r²SCAN", "before_relaxation": {"source": "a calculated one from the Open Quantum Materials Database", "space_group": "R-3m", "cell": {"a": 4.95, "c": 27.447}, "sites": [["Na", "6c", 0, 0, 0.1912], ["Na", "6c", 0, 0, 0.2989], ["Na", "6c", 0, 0, 0.4189], ["Pd", "3a", 0, 0, 0], ["P", "6c", 0, 0, 0.0876]]}}, "values": {"formation_energy_eV_per_atom": -0.464, "energy_above_hull_meV_per_atom": 4, "cohesive_energy_eV_per_atom": 2.39, "band_gap_eV": 0.54, "gap_is_direct": false, "least_direct_gap_eV": 0.68, "density_g_per_cm3": 2.64, "volume_Å3_per_atom": 21.37, "magnetic_order": "none", "dimensions_of_bonding": 3, "is_polar": false, "nearest_neighbours_Å": {"Pd–P": 2.4, "Na–P": 2.85, "Na–Na": 2.93}, "neighbours": {"Na1": "4 P (1 at 2.85 and 3 at 3.21 Å) and 4 Na (1 at 2.93 and 3 at 3.15 Å) [NaP₄ tetrahedron, uneven bonds, angles 100 to 118°]", "Na2": "8 Na at 2.93 to 3.43 Å, 3 Pd at 3.00 Å and 3 P at 3.19 Å", "Na3": "3 P at 2.85 Å and 7 Na (3 at 3.15, 3 at 3.25 and 1 at 3.27 Å)", "Pd": "2 P at 2.40 Å (180° apart) and 6 Na at 3.00 Å", "P": "1 Pd at 2.40 Å and 10 Na (4 at 2.85, 3 at 3.19 and 3 at 3.21 Å)"}, "lowest_mixture_of_other_formulas": [{"formula": "Na3P", "space_group": "P6_3/mmc", "share_of_atoms": 0.741, "formation_energy_eV_per_atom": -0.469, "structure_is_from": "the Materials Project"}, {"formula": "Na2Pd3P", "space_group": "P4_332", "share_of_atoms": 0.222, "formation_energy_eV_per_atom": -0.545, "structure_is_from": "our own calculations"}, {"formula": "Na", "share_of_atoms": 0.037}], "energy_above_that_mixture_meV_per_atom": 4}, "notes_on_the_results": {"notes": ["With a gap as narrow as this crystal's, r²SCAN can put the wrong valley lowest, as it does in Ge.", "Through its 4 P, Na1 shares a face with 1 Na, edges with 6 Na, and corners with 21 Na (Na–P–Na 92 to 154°). Through its 3 P, Na2 shares a face with 1 Na, edges with 3 Na, and corners with 18 Na (Na–P–Na 101 to 151°). Through its 3 P, Na3 shares edges with 6 Na, and corners with 15 Na (Na–P–Na 92 to 154°). That count leaves out Pd.", "The relaxed crystal is itself among the listed phases, one from OQMD.", "No moments survive from a start with parallel spins.", "The band gap is indirect, from the zone-boundary point k = (0, 0, 1.5) to the zone-boundary point k = (0.5, 0, 0.5). The least direct gap lies at Γ. Here k is in the reciprocal axes of the conventional cell.", "At its size, the gap in r²SCAN is typically 20 to 40% too narrow, by our tests, and can be under half the real one."]}, "run_times": {"relaxation_and_ground_state": ["The learned potential PET-MAD, first guess at the structure, which DFT may not use (9 atoms): 9 s on 4 vCPUs (Intel Xeon).", "r²SCAN single point, 3 runs (9 atoms): from 6 s (50 k-points, spin-polarised) to 12 s (256 k-points) on 4 vCPUs (Intel Xeon), summing to 26 s.", "r²SCAN relaxation (9 atoms, 108 k-points, 5 steps): 7 s on 4 vCPUs (Intel Xeon 6975P-C).", "r²SCAN single point with band energies, 3 runs (9 atoms, 196 k-points): from 9 s (bands at 24 k-points) to 13 s (bands at 95 k-points) on 4 vCPUs (Intel Xeon 6975P-C), summing to 31 s.", "Together these used 4.9 vCPU-minutes."]}}